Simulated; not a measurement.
{"formula": "Ca2MgS3", "space_group": "P-3m1", "property": "band gap", "method": {"name": "HSE06, without phonons or spin–orbit coupling, but for the values that name the coupling", "program": "dft", "known_error": "In our tests on 150 semiconductors to which it gave 1 to 4 eV, HSE06 missed the measured gap by 0.3 eV on average, and was up to about 1 eV too narrow in ionic ones."}, "values": {"band_gap_eV": 3.57, "gap_type": "indirect", "valence_top_at": "Γ", "conduction_bottom_at": "M", "least_direct_gap_eV": 4.44, "least_direct_gap_at": "M", "band_gap_with_spin_orbit_eV": 3.56}, "structure": {"cell": {"a": 3.913, "c": 9.589}, "sites": [["Ca", "2d", "1/3", "2/3", 0.3252], ["Mg", "1a", 0, 0, 0], ["S", "1b", 0, 0, 0.5], ["S", "2d", "1/3", "2/3", 0.8507]], "relaxed_in": "r²SCAN", "starting_structure": "a calculated one from the Open Quantum Materials Database"}, "ground_state": {"method": "r²SCAN", "program": "dft", "energy_above_hull_meV_per_atom": 26, "band_gap_eV": 2.97, "magnetic_order": "none"}, "notes_on_the_results": {"notes": ["The gap with spin–orbit coupling is HSE06's, less the 0.01 eV that the coupling takes from the gap in r²SCAN on this structure."]}, "run_times": {"this_property": ["HSE06 single point (6 atoms, 72 k-points): 11 s on 16 vCPUs (AMD EPYC).", "r²SCAN+SOC single point with band energies (6 atoms, 72 k-points, with a search for the band edges over many further k-points): 6 s on 16 vCPUs (AMD EPYC).", "Together these used 4.5 vCPU-minutes.", "Of these, the runs added for a study of the band edges with spin–orbit coupling (methods run: r²SCAN+SOC) used 96 vCPU-seconds.", "A calculation may also rest on runs that weren't added for it."]}}